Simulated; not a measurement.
{"formula": "Rb2NpPu2Se6", "space_group": "C2/m", "property": "electric field gradients and quadrupole couplings", "method": {"name": "r²SCAN+rVV10", "program": "dft", "known_error": "In our tests on 74 crystals, none a known magnet or with a U, 83 quadrupole couplings lay typically 10% from the measured ones, but small ones can be far off, and in four salts with nearly degenerate d orbitals Fe's Mössbauer splittings were mostly 1.6 to 3 times too large."}, "notes": ["The gradients are for atoms at rest. Vzz is the tensor's principal value of largest size. A coupling is the size of eQVzz/h, for the isotope's tabulated quadrupole moment Q (Stone, IAEA, INDC(NDS)-0833, 2021). A site's number counts its element's sites in the structure's order.", "Spin–orbit coupling is left out, which can move the gradients at and beside Np and Pu. In our tests it moved some heavy elements' by next to nothing, and Bi's in Bi₂Se₃ by over half.", "The gradients are those of the magnetic state, whose order, uneven filling of the orbitals or slight distortion can give a site a gradient or an asymmetry that the structure's symmetry forbids. Where it makes a site's atoms differ, the largest is given. An NQR line leaves out the hyperfine field of that order, which would split it.", "The remaining notes are on the crystal's structure and ground state.", "A partly filled 5f shell has several states in r²SCAN, and a calculation can end in one that is up to 0.1 eV per atom above the lowest, with another gap and another ranking of the magnetic orders.", "The ground state's moments on neptunium and plutonium are the spins alone, without the orbital moments that spin–orbit coupling brings. The real moments on neptunium and plutonium, and their order, may be quite different, or they may vanish.", "r²SCAN puts the filled 5f levels of neptunium and plutonium too high and the empty ones too low, so the real gap may be much wider than r²SCAN's.", "The ground state's two gaps alone don't show whether spin–orbit coupling has inverted the bands.", "With spin–orbit coupling a gap in r²SCAN+rVV10 is usually too narrow, unless the bands are inverted, so it needn't be nearer the real one than the gap without.", "r²SCAN+rVV10 can choose the wrong magnetic order, or give one to a crystal that really has none."], "caution": "Some of these results are doubtful; see the notes after them.", "structure": {"cell": {"a": 7.385, "b": 12.651, "c": 8.357, "beta": 107.25}, "sites": [["Rb", "4g", 0, 0.1691, 0], ["Np", "2c", 0, 0, 0.5], ["Pu", "4h", 0, 0.3336, 0.5], ["Se", "4i", 0.2582, 0, 0.3067], ["Se", "8j", 0.2284, 0.1631, 0.6942]], "relaxed_in": "r²SCAN+rVV10", "starting_structure": "a calculated one from the Alexandria database"}, "values": {"sites": {"Rb": {"Vzz_1e21_V_per_m2": -4.05, "asymmetry": 0.06, "Vzz_axis": "at 45° to its shortest bond (to Se)", "isotope": "87Rb", "quadrupole_coupling_size_MHz": 13.1, "highest_NQR_line_MHz": 6.54}, "Np": {"Vzz_1e21_V_per_m2": null}, "Pu": {"Vzz_1e21_V_per_m2": null}, "Se1": {"Vzz_1e21_V_per_m2": 1.07, "asymmetry": 0.85}, "Se2": {"Vzz_1e21_V_per_m2": -1.05, "asymmetry": 0.3}}}, "ground_state": {"method": "r²SCAN+rVV10", "program": "dft", "energy_above_hull_meV_per_atom": 9, "magnetic_order": "ferromagnetic"}, "notes_on_the_results": {"notes": ["In 10²¹ V/m², Vzz comes out as +11.0 (asymmetry 0.34) at Np and +14.9 (asymmetry 0.18) at Pu. That isn't given as a value, since the f shell may be partly filled, and this calculation can't be relied on for which of its orbitals are filled.", "Where the asymmetry is near 1, Vzz's sign and axis say little."]}, "run_times": {"this_property": ["r²SCAN+rVV10 single point with electric field gradients (11 atoms, 144 k-points, spin-polarised): 7.2 min on 16 vCPUs (Intel Xeon)."]}}